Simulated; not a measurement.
{"formula": "Ca6S5", "space_group": "C2/m", "property": "relaxed structure and formation energy", "method": {"name": "r²SCAN+rVV10", "program": "dft", "known_error": "On compounds with a large volume per atom in our tests, it missed measured formation enthalpies by 0.06 eV per atom and volumes by 1.7% on average. Its competing phases and elements may have used one too. Put on one zero, their energies agreed within 0.13 meV per atom in nine of ten, but about one magnetic run in fifty ended in another state."}, "notes": ["A learned potential took the relaxation's first steps, and DFT finished it. No distortion of lower symmetry was looked for, except any that an order of spins or orbitals brings, so the crystal may be unstable against one.", "The hull is built from a list of measured and predicted phases of these elements, in the same method. Most of those were relaxed by a learned potential and then loosely by DFT, which in a few left the potential's cell as it was.", "A label such as Ca1 counts that element's sites, in the structure's order.", "The formation energy is relative to fcc Ca and orthorhombic S₈.", "Our list of phases has no other structure of this formula, so none was compared."], "caution": "Some of these results are doubtful; see the notes after them.", "structure": {"cell": {"a": 6.927, "b": 11.999, "c": 6.929, "beta": 109.49}, "sites": [["Ca", "4i", 0.2511, 0, 0.7496], ["Ca", "8j", 0.249, 0.334, 0.749], ["S", "2a", 0, 0, 0], ["S", "4g", 0, 0.3328, 0], ["S", "4h", 0, 0.1665, 0.5]], "relaxed_in": "r²SCAN+rVV10", "before_relaxation": {"source": "a calculated one from the Alexandria database", "space_group": "C2/m", "cell": {"a": 6.979, "b": 12.086, "c": 6.982, "beta": 109.5}, "sites": [["Ca", "4i", 0.2509, 0, 0.7498], ["Ca", "8j", 0.2493, 0.3338, 0.749], ["S", "2a", 0, 0, 0], ["S", "4g", 0, 0.3329, 0], ["S", "4h", 0, 0.1666, 0.5]]}}, "values": {"formation_energy_eV_per_atom": -2.215, "energy_above_hull_meV_per_atom": 44, "cohesive_energy_eV_per_atom": 4.82, "band_gap_eV": 0.46, "gap_is_direct": false, "least_direct_gap_eV": 0.54, "density_g_per_cm3": 2.45, "volume_Å3_per_atom": 24.68, "magnetic_order": "none", "dimensions_of_bonding": 3, "is_polar": false, "nearest_neighbours_Å": {"Ca–S": 2.83}, "neighbours": {"Ca1": "5 S (4 at 2.83 and 1 at 2.84 Å) [CaS₅ square pyramid]", "Ca2": "5 S at 2.83 Å [CaS₅ square pyramid]", "S1": "6 Ca (4 at 2.83 and 2 at 2.84 Å)", "S2": "6 Ca at 2.83 Å", "S3": "6 Ca at 2.83 Å"}, "shortest_distances_of_other_pairs_Å": {"Ca–Ca": 3.98}, "lowest_mixture_of_other_formulas": [{"formula": "CaS", "space_group": "Fm-3m", "share_of_atoms": 0.909, "formation_energy_eV_per_atom": -2.485, "structure_is_from": "the Materials Project"}, {"formula": "Ca", "share_of_atoms": 0.091}], "energy_above_that_mixture_meV_per_atom": 44}, "notes_on_the_results": {"notes": ["With a gap as narrow as this crystal's, r²SCAN+rVV10 can put the wrong valley lowest, as it does in Ge.", "Through its 5 S, each Ca shares edges with 8 Ca, and corners with 9 Ca (Ca–S–Ca 89 to 180°).", "The relaxed crystal is itself among the listed phases, one from Alexandria.", "No moments survive from a start with parallel spins.", "The band gap is indirect, from a point near k = (0.33, 0.08, 0.29) to the zone-boundary point k = (0, 1, 0). The least direct gap lies at the zone-boundary point k = (0, 1, 0). Here k is in the reciprocal axes of the conventional cell.", "In r²SCAN+rVV10, a gap as narrow as this crystal's is often half the real one, or less."]}, "run_times": {"relaxation_and_ground_state": ["The learned potential PET-MAD, first guess at the structure, which DFT may not use (11 atoms): 10 s on 4 vCPUs (Intel Xeon).", "r²SCAN+rVV10 single point (11 atoms, 36 k-points, spin-polarised): 18 s on 4 vCPUs (AMD EPYC).", "r²SCAN+rVV10 single point (11 atoms, 160 k-points): 9 s on 16 vCPUs (AMD EPYC).", "r²SCAN+rVV10 relaxation (11 atoms, 80 k-points, 4 steps): 10 s on 16 vCPUs (AMD EPYC).", "r²SCAN+rVV10 single point with band energies, 2 runs (11 atoms, 100 k-points): 8 s (bands at 48 k-points) and 13 s (bands at 151 k-points) on 16 vCPUs (AMD EPYC).", "Together these used 13 vCPU-minutes."]}}